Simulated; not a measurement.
{"fragment": "OOH", "formula": "HO2", "covered_by": "C2H5*, 6 in the cell, or 5.9 a nm²", "face": "Ru(0001)", "about": "Part of a network of reactions for the thermal atomic layer deposition of Ru on itself. The slab was cut from the crystal at rev-vdW-DF2's lattice (a = 2.711, c = 4.276 Å), and is 6.4 Å thick, with its lowest 50% of atoms held. In rev-vdW-DF2's tests of this slab with Cl, CO and an adatom, a finer k-mesh than the energies' moved an energy of adsorption by up to 0.01 eV (0.5%), a wider cell (where the site was the same) by 0.01 eV (0.6%), and more held layers by 0.07 eV (3.3%), where the percentages are of those energies' mean size.", "method": "Plane-wave PAW DFT in our DFT code. rev-vdW-DF2 made the structures and vibrations, from starts that learned potentials proposed, and r²SCAN+rVV10, optB88-vdW and RPBE are single points on those structures. optB88-vdW is close kin to rev-vdW-DF2, so their agreement shows little. RPBE has no dispersion, so it binds large fragments too weakly, to the slab and to each other. A star marks what is adsorbed. Energies are electronic, with no zero-point energy unless they say so. PET-MAD ran with D3 dispersion. The slab is Ru64, with its lowest 32 atoms held, in a cell of 1.02 nm² by 25 Å, with a dipole correction. Its k-mesh is 2×2 shifted for structures and 3×3 shifted for energies, which are extrapolated from a Gaussian smearing of 0.2 eV. Each energy had a search for lower electronic states. rev-vdW-DF2's also tested for a magnet, and the other methods have spin only where it found one. In a bond or a structure the slab's atoms are marked (s) and the layer's (l), and z is from the slab's highest atom under the layer alone. Atoms count as bonded within 1.22 times the sum of their covalent radii plus 0.1 Å, and hollows of different stacking aren't told apart. Wavenumbers are with the slab held still, so by the reduced mass the stretch of a bond to one of its atoms is too low, by up to about half where that atom is much the lighter. The layer is held still too, so the stretch of a heavy atom's bond to one of its light atoms can be several times too low. The layer's copies are spectators, and whatever the equation names is added to them. Every structure has that same count, which stay whole on the slab but are arranged anew, and its energy is taken against the layer alone, as its own search arranged it, which needn't be the lowest way. What is added can squeeze the spectators into the rest of a small cell, which can cost more than on a wide face at this coverage. Only a metal atom that is added, bare or in a complex, may bond to spectators, and not if one of its ligands is their like. Any other bond to one counts as another species, and so as another step. Whether such a layer would form, or last at a process's temperature, isn't tested here.", "the_layer_alone_in_rev-vdW-DF2": {"copies_by_their_bonds": {"C to 3 Ru; H to 1 Ru": 2, "C to 1 Ru": 2, "C to 3 Ru; H to 1 Ru (×2)": 1, "C to 2 Ru; H to 1 Ru": 1}}, "known_errors": ["Against 9 binding energies of H, O and small molecules on Ru, Rh and Ir, derived from measurements, the mean absolute error was 0.33 eV (29% of the mean size) in rev-vdW-DF2, 0.49 (43%) in r²SCAN+rVV10, 0.33 (29%) in optB88-vdW and 0.29 (25%) in RPBE. In rev-vdW-DF2, all of them were too strong. RPBE's error is mostly that of NH₃ and two alkanes, which it binds too weakly or not at all. In rev-vdW-DF2, 7 differences between them of over 0.2 eV (0.61 on average) were 25% off, and 100% had the right sign. So rev-vdW-DF2 missed our pass mark (0.2 eV and 25%, with differences under 50% off and 85% right in sign). Trends between faces are barely tested. No measured case had a halogen, a precursor or a large ligand, or was on Mo or a compound.", "That check is of clean faces. Among spectators only two values were checked, water's binding among O on Ru and CO's barrier to burning among O on Rh (with 0.44 of a layer, against the measured 0.5), and the mean absolute error was 0.18 eV (20% of the mean size) in rev-vdW-DF2, 0.33 (37%) in r²SCAN+rVV10, 0.18 (21%) in optB88-vdW and 0.27 (30%) in RPBE. These are too few for a pass.", "A lower arrangement may exist. A fragment that is no step's reactant has seldom had such a start.", "Of 161 random states and tops on covered faces, a search twice as long from another seed found one lower by over 0.1 eV for 29 (18%), by 1.12 eV at most, and only a higher one for 25. It found one for 1 of the 2 that had none.", "In 14 random cases with no spin in the narrower cells, VASP's r²SCAN+rVV10 gave the saddles' heights over their two ends within 0.008 eV of this program's on average (1.0% of their mean size), and 0.04 eV at worst."], "search": "The learned potential PET-MAD relaxed 72 starts, and then 32 changes to the lowest. One more had DFT's state on the clean face, held while the spectators settled. Some were set aside, as it broke up (24 starts); a spectator broke up (23 starts). Another learned potential relaxed the lowest again. DFT relaxed 6 of the proposed structures.", "reaction": "2 H2O(g) → OOH* + 1.5 H2(g)", "its_energy_eV": {"covered": {"rev-vdW-DF2": 3.34, "r²SCAN+rVV10": 3.51, "optB88-vdW": 3.18, "RPBE": 4.21, "range": "1.03 eV, 29% of their mean size (0.33 eV without RPBE)", "signs": "agree"}, "clean": {"rev-vdW-DF2": 2.63, "r²SCAN+rVV10": 2.83, "optB88-vdW": 2.52, "RPBE": 3.23}}, "rise_from_the_clean_face_eV": {"rev-vdW-DF2": 0.72, "r²SCAN+rVV10": 0.68, "optB88-vdW": 0.66, "RPBE": 0.97, "range": "0.31 eV, 41% of their mean size (0.06 eV without RPBE)", "signs": "agree"}, "in_rev-vdW-DF2": {"bonded": "O to 1 Ru", "bonded_on_the_clean_face": "O to 3 Ru", "bonds_to_the_slab_Å": {"O1–Ru(s)": [1.96]}, "own_bonds_Å": {"O1–O2": 1.52, "O2–H3": 0.98}, "bader_charge_e": -0.59, "bader_charges_e": {"O1": -0.5, "O2": -0.63, "H3": 0.53}, "work_function_eV": {"the_layer_alone": 3.65, "with_it": 3.74}, "wavenumbers_cm-1": "110 119 139 171 234 383 549 1198 3591", "to_the_nearest_spectators_Å": ["O1–H(l) 2.27", "O2–H(l) 2.29", "H3–H(l) 2.44"], "structure_Å": "O1 0.00 0.00 1.95; O2 1.28 0.13 2.78; H3 0.87 0.49 3.59; Ru(s) 0.14 -0.21 0.01; H(l) -2.17 0.43 2.49; H(l) 3.24 -0.44 1.76; H(l) -0.17 2.56 2.81"}, "doubts": ["Some of these results are doubtful; see the notes after them."], "notes_on_the_results": {"doubts": ["In rev-vdW-DF2 5 of 6 starts of OOH* didn't stay as they were. The lowest of those became OH* + O*, 2.94 eV below the given state, which may be short-lived.", "OOH* on the clean face has no bond to the surface, but a Bader charge of -0.75 e in rev-vdW-DF2. The energy of such a transfer of charge depends on the cell's area, and these functionals tend to overstate it.", "In rev-vdW-DF2 1 of 3 starts of OOH* on the clean face didn't stay as they were. The lowest of those became OH* + O*, 3.61 eV below the given state, which may be short-lived."]}, "run_times": ["a search for a fragment's layers with the learned potential PET-MAD (141 atoms): 2,943 s on 16 vCPUs (AMD EPYC).", "anneals by molecular dynamics, and relaxations with a learned potential, and not DFT (106 atoms): 96 s on one shared H100.", "relaxations with a learned potential, and not DFT, 2 runs (106 to 109 atoms): 2 to 3 s each on one shared H100.", "rev-vdW-DF2 relaxation of a slab in our DFT code, 10 runs (106 to 109 atoms): 75 to 548 s each on 16 vCPUs (AMD EPYC, Intel Xeon).", "rev-vdW-DF2 single point on a slab in our DFT code, with a search for lower electronic states, 3 runs (106 to 109 atoms): 28 to 456 s each on 16 vCPUs (AMD EPYC).", "a search for a fragment's poses with the learned potential PET-MAD (67 atoms): 261 s on 16 vCPUs (AMD EPYC).", "a search for a fragment's poses among spectators with the learned potential PET-MAD (109 atoms): 1,011 s on 16 vCPUs (AMD EPYC).", "a search for spectators' places around a held fragment with the learned potential PET-MAD (109 atoms): 202 s on 16 vCPUs (AMD EPYC).", "r²SCAN+rVV10 single point on a slab in our DFT code, with a search for lower electronic states, 2 runs (106 to 109 atoms): 183 to 566 s each on 16 vCPUs (AMD EPYC, Intel Xeon).", "optB88-vdW single point on a slab in our DFT code, with a search for lower electronic states, 2 runs (106 to 109 atoms): 52 to 94 s each on 16 vCPUs (AMD EPYC).", "RPBE single point on a slab in our DFT code, with a search for lower electronic states, 2 runs (106 to 109 atoms): 40 to 72 s each on 16 vCPUs (AMD EPYC, Intel Xeon).", "rev-vdW-DF2 force constants of an adsorbate by finite differences in our DFT code (109 atoms): 266 s on 16 vCPUs (AMD EPYC)."]}